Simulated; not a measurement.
{"formula": "AcNiTcO6", "space_group": "P312", "property": "orbital make-up of the electronic states", "method": {"name": "r²SCAN+U (U = 2.4 eV on Ni), with Löwdin's projections of the states", "program": "our DFT code", "known_error": "In our tests on eleven compounds of Cr to Ni, VASP's U, which acts on other orbitals than our DFT code's, gave the d states 1 to 9 points more of the valence edge, in one made the lowest empty state another band's, and moved the d states' centre up by up to 0.4 eV and the anion's p down by up to 0.6 in the five where those were compared, while another choice of orbitals often changes a share by 10 to 60% of itself."}, "notes": ["Our DFT code projects the states on free atoms' orbitals, made orthogonal by Löwdin's method, and our own script averages over energy, so counts and shares are approximate.", "A shell's centre is the mean energy of the middle 80% of its filled states, over all its element's atoms, and its marks are the means around their 10% and 90% points. Its count includes its share of the bonds, so a formally empty shell has one too.", "What a shell has below the lowest energy that is counted, as in the 2s bands of N, O and F, is left out, so its count can be short.", "Energies are from the valence-band top, and states are counted down to −12 eV. A shell may have gaps between its marks, so its centre is a mean and needn't be a level. Weight in a distant band can pull a mark far out, and the centre too.", "The U lowers the filled states of the shell that it acts on and raises the empty ones, so these figures depend on its size.", "The shares of the highest filled and the lowest empty state are means over any states that are degenerate with them. Those within 0.3 eV can differ, since a flatter band nearby can outweigh that state.", "The rest of the states lies in shells that aren't named, such as most elements' outer s, or in no orbital, as between the atoms. Most metals' empty p shells aren't projected on, so their neighbours' counts and shares take in part of that weight.", "The d shell of Ac is wide enough to take in part of the neighbours' states, so its weight in the filled states can be too high.", "The f shell of Ac is empty in the free atom, so its count is mixed in from other states, and its weight in the filled states depends much on the projection.", "The values leave out spin–orbit coupling.", "The remaining notes are on the crystal's structure and ground state.", "In our tests on oxides of divalent Mn or Ni, the gap in r²SCAN with a U was mostly too narrow, by up to 1.8 eV.", "r²SCAN+U can choose the wrong magnetic order, or give one to a crystal that really has none."], "caution": "The crystal's structure or ground state is in some doubt; see the notes after the results.", "structure": {"cell": {"a": 5.215, "c": 5.225}, "sites": [["Ni", "1a", 0, 0, 0], ["Ac", "1d", "1/3", "2/3", 0.5], ["Tc", "1e", "2/3", "1/3", 0], ["O", "6l", 0.3545, 0.0603, 0.7942]], "relaxed_in": "r²SCAN+U (U = 2.4 eV on Ni)", "starting_structure": "a calculated one from the Alexandria database"}, "values": {"filled_shells": {"Ni 3d": {"electrons_per_atom": 8.2, "centre_eV": -2.63, "lower_mark_eV": -5.3, "upper_mark_eV": -0.7}, "Ac 6d": {"electrons_per_atom": 0.9, "centre_eV": -3.65, "lower_mark_eV": -6.1, "upper_mark_eV": -1.4}, "Ac 5f": {"electrons_per_atom": 0.4, "centre_eV": -2.95, "lower_mark_eV": -5.7, "upper_mark_eV": -1.0}, "Tc 4d": {"electrons_per_atom": 4.1, "centre_eV": -5.54, "lower_mark_eV": -6.3, "upper_mark_eV": -2.7}, "O 2p": {"electrons_per_atom": 4.8, "centre_eV": -3.02, "lower_mark_eV": -5.9, "upper_mark_eV": -1.1}}, "shares_within_0.3_eV_of_the_valence_band_top_percent": {"O 2p": 70, "Ni 3d": 23, "Tc 4d": 3, "Ac 6d": 1, "Ac 5f": 1, "the rest": 3}, "shares_within_0.3_eV_of_the_conduction_band_bottom_percent": {"Tc 4d": 56, "O 2p": 29, "Ac 6d": 8, "Ni 3d": 2, "Ac 5f": 1, "the rest": 4}, "shares_of_the_highest_filled_state_percent": {"O 2p": 73, "Ni 3d": 23, "Tc 4d": 1, "Ac 6d": 1, "the rest": 2}, "shares_of_the_lowest_empty_state_percent": {"Tc 4d": 61, "O 2p": 23, "Ac 6d": 11, "Ni 3d": 1, "the rest": 5}, "other_spins_edge_below_the_valence_band_top_eV": 0.5, "other_spins_edge_above_the_conduction_band_bottom_eV": 0.14, "top_and_bottom_have_opposite_spins": false}, "ground_state": {"method": "r²SCAN+U", "program": "our DFT code", "energy_above_hull_meV_per_atom": 51, "magnetic_order": "ferromagnetic", "kind_of_order_is_decided_in_this_method": false}, "notes_on_the_results": {"notes": ["The remaining notes are on the crystal's structure and ground state.", "The magnetic order is undecided, since the lowest states are too close to rank with confidence.", "The gap depends on the order: in r²SCAN+U and on the same k-points, another state, with opposed spins and no net moment, has a gap that is 0.11 eV wider.", "The electrons with a U may settle in several states, and this is the lowest that a search found in this cell."]}, "run_times": {"this_property": ["Our DFT code, r²SCAN+U single point with density of states (9 atoms, 294 k-points, 1,584-point k-mesh for the density of states, spin-polarised): 36 s on 16 vCPUs (Intel Xeon)."]}}